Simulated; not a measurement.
{"formula": "Ag2ICl2", "space_group": "Immm", "property": "relaxed structure and formation energy", "method": {"name": "r²SCAN+rVV10", "program": "dft"}, "notes": ["A learned potential took the relaxation's first steps, and DFT finished it. No distortion of lower symmetry was looked for, except any that an order of spins or orbitals brings, so the crystal may be unstable against one.", "The values with spin–orbit coupling rest on a further run, with no atom moved. All the others leave it out.", "The hull is built from a list of measured and predicted phases of these elements, in the same method. Most of those were relaxed by a learned potential and then loosely by DFT, which in a few left the potential's cell as it was.", "In our tests the cohesive energies of 22 transition metals missed by 0.4 eV per atom on average, and a compound carries its elements' errors in proportion.", "The states at the Fermi level are averaged over about 0.1 eV.", "The formation energy is relative to fcc Ag, solid I₂ and Cl₂ molecules.", "Our list of phases has no other structure of this formula, so none was compared."], "caution": "Some of these results are doubtful; see the notes after them.", "values": {"formation_energy_eV_per_atom": -0.508, "energy_above_hull_meV_per_atom": 31, "cohesive_energy_eV_per_atom": 2.59, "band_gap_eV": 0.0, "states_at_fermi_level_per_eV_per_atom": 0.39, "unenhanced_sommerfeld_coefficient_mJ_per_K2_per_mol_of_atoms": 0.92, "density_g_per_cm3": 5.27, "volume_Å3_per_atom": 26.07, "magnetic_order": "none", "formation_energy_with_spin_orbit_eV_per_atom": -0.506, "band_gap_with_spin_orbit_eV": 0.0, "states_at_fermi_level_with_spin_orbit_per_eV_per_atom": 0.4, "dimensions_of_bonding": 3, "is_polar": false, "nearest_neighbours_Å": {"Ag–Cl": 2.56, "Ag–I": 2.83}, "neighbours": {"Ag": "4 Cl (2 at 2.56 and 2 at 2.87 Å) and 2 I at 2.83 Å [AgCl₄I₂ octahedron, uneven bonds, angles 85 to 97°]", "I": "4 Ag at 2.83 Å", "Cl": "4 Ag (2 at 2.56 and 2 at 2.87 Å, the nearest two 97° apart)"}, "shortest_distances_of_other_pairs_Å": {"Ag–Ag": 3.84}, "lowest_mixture_of_other_formulas": [{"formula": "AgCl", "space_group": "Fm-3m", "share_of_atoms": 0.8, "formation_energy_eV_per_atom": -0.673, "structure_is_from": "the Materials Project"}, {"formula": "I2", "share_of_atoms": 0.2}], "energy_above_that_mixture_meV_per_atom": 31}, "structure": {"cell": {"a": 3.836, "b": 5.74, "c": 11.841}, "sites": [["Ag", "4i", 0, 0, 0.1763], ["I", "2b", 0, 0.5, 0.5], ["Cl", "4j", 0.5, 0, 0.3195]], "relaxed_in": "r²SCAN+rVV10", "before_relaxation": {"source": "a calculated one from the Alexandria database", "space_group": "Immm", "cell": {"a": 3.9, "b": 5.973, "c": 12.305}, "sites": [["Ag", "4i", 0, 0, 0.1711], ["I", "2b", 0, 0.5, 0.5], ["Cl", "4j", 0.5, 0, 0.3072]]}}, "notes_on_the_results": {"notes": ["Through its 2 I and 4 Cl, Ag shares edges with 7 Ag, and corners with 4 Ag (Ag–I/Cl–Ag 178 to 180°).", "No lower state came from starting with parallel or opposed spins.", "By the formula's charges, there are holes on its Ag or its anions, which r²SCAN+rVV10 may spread too far. So the real crystal may have moments or a gap, as most other salts with such holes do in our calculations."], "on_the_method": {"known_error": "On compounds with a large volume per atom in our tests, it missed measured formation enthalpies by 0.06 eV per atom and volumes by 1.7% on average. Its competing phases and elements may have used any of our builds. Put on one zero, their energies agreed within 0.13 meV per atom in nine of ten, but about one magnetic run in fifty ended in another state."}}, "run_times": {"relaxation_and_ground_state": ["The learned potential PET-MAD, first guess at the structure, which DFT may not use (5 atoms): 12 s on 4 vCPUs (AMD EPYC).", "r²SCAN+rVV10 single point, 18 runs: from 4 s (5 atoms, 135 k-points, light settings) to 41 s (10 atoms, 72 k-points, spin-polarised, light settings) on 4 vCPUs, summing to 3.9 min.", "r²SCAN+rVV10 relaxation (5 atoms, 320 k-points, 7 steps): 15 s on 4 vCPUs (Intel Xeon 6975P-C).", "r²SCAN+rVV10 single point with band energies (5 atoms, 320 k-points, bands at 249 k-points): 7 s on 16 vCPUs (Intel Xeon).", "r²SCAN+rVV10 single point with density of states (5 atoms, 135 k-points, 1,080-point k-mesh for the density of states): 13 s on 4 vCPUs (Intel Xeon).", "r²SCAN+rVV10+SOC single point with density of states (5 atoms, 135 k-points, 1,080-point k-mesh for the density of states): 16 s on 16 vCPUs (Intel Xeon).", "Together these used 24 vCPU-minutes."]}}